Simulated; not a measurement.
{"material": "amorphous SiO₂/largely crystalline HfO₂ with an oxide layer of 50% Cs and 50% Tl", "family": "dipole layers between amorphous silica and largely crystalline hafnia", "design": {"dopant": "Tl", "codopant": "Cs", "share": 50}, "added_cations_1e14_per_cm2": {"Cs": 3.63, "Tl": 3.63}, "method": "Learned potentials made this structure. NEP89 quenched the two films, and PET-MAD relaxed them, and then, with every mass set to 25 u, melted the middle of the stack at 5000 K, held it at 3200 K for 4.5 ps, cooled it to 1400 K in 9 ps and then to 100 K, and relaxed it. r²SCAN at 500 eV (PAW, Γ point, dipole correction) then relaxed it for up to 12 steps, towards 0.12 eV/Å. Atoms tagged 0 stayed where the potentials put them, and those tagged 2 moved as one body. The undoped stacks' and crystalline oxides' values were calculated beforehand in the DFT code, with the same PAW files. A threshold shift is the vacuum step of a blank, which is the same stack with a layer of HfO₂, less this stack's.", "check_against_measurements": "This method missed its check: for six elements, differences between mean shifts were 0.32 V off, where 0.25 was allowed and predicting no change gives 0.44. That supports a large change's direction, and not its size. The other quantities are unchecked. No measured shift was compared for Cs. No measured shift was compared for Tl.", "limits": "There is no silicon channel, gate metal or fixed charge, and the layer was put at the interface by hand. The potentials have no explicit long-range electrostatics. PET-MAD's energies favour large dipoles more than r²SCAN's do, so it probably exaggerates differences between layers. The slab's free faces can set its gap. The melt's height is fixed by an assumed volume for each oxide, which the added thickness mostly repeats.", "note": "This is one small glass. Its step scatters from glass to glass by 0.6 to 1.2 V, depending on the layer, so only the mean of many is a prediction. A state's shares are as the DFT code divides it among the atoms, and another division would give other shares.", "zero_of_the_shifts": "The blank only adds HfO₂ to HfO₂, which should shift nothing, yet its vacuum step lies 0.26 ± 0.05 V from that of the stack with no layer, for an unknown cause. So the zero of these shifts is unsure by about that much, and those from the blank were mostly more negative than the measured ones.", "threshold_shift_of_all_cells_V": {"mean": -1.722, "standard_error": 0.103, "cells": 122, "mean_from_the_stack_with_no_layer": -1.457}, "r2SCAN": {"vacuum_step_hafnia_less_silica_eV": 1.253, "slab_gap_eV": 2.339, "highest_filled_state_shares": {"Si": 0.0, "O": 0.61, "Hf": 0.02, "Cs": 0.03, "Tl": 0.33}, "lowest_empty_state_shares": {"Si": 0.02, "O": 0.32, "Hf": 0.06, "Cs": 0.1, "Tl": 0.5}, "threshold_shift_V": -3.119, "largest_force_left_eV_per_angstrom": 0.07, "dopants": {"Cs": {"effective_coordination_number": 3.92, "oxygen_bond_angstrom": 3.01, "share_of_its_oxygens_on_Si": 0.54, "share_of_its_oxygens_on_Hf": 0.46}, "Tl": {"effective_coordination_number": 2.54, "oxygen_bond_angstrom": 2.427, "share_of_its_oxygens_on_Si": 0.12, "share_of_its_oxygens_on_Hf": 0.88}}, "Si_O_Si_bridges": 47, "oxygens_on_one_Si": 2, "O_O_bonds": 0}, "structure_from_the_learned_potentials": {"cell_angstrom": [10.5, 10.5, 30.0], "elements": "Si O O O O Si O Si O O O O O O O O Si O O O O Si Si O Si Si Si Si O O O O O O O O O Si O O O Si Si O O O Si O Si Si Si Si O O Si O O O O O O O Si Si O O Si Si O Si O O O O O O O Hf O O O O O O Hf Hf Hf Hf Hf Hf Hf O O Hf Hf Hf Hf Hf Hf Hf Hf Hf Hf O O O O O Hf O O O Hf O O Hf O O O O O O O O O O O O O Hf O O Hf O O O O O Hf O O O O O O O Cs Tl Tl O O Cs Tl Tl Cs Cs", "tags": "000001100110010111111111100010001000000110111110011101001001010011111110221112121112121112222121111112212212211121221112221222122211222211122112111111111111", "positions_angstrom": [[9.438, 1.567, 7.436], [3.667, 6.087, 7.596], [10.252, 8.343, 5.816], [7.912, 2.169, 7.589], [0.241, 3.894, 8.717], [0.879, 7.969, 12.103], [5.896, 1.172, 13.414], [0.986, 3.529, 7.344], [6.335, 0.138, 7.351], [6.907, 5.156, 12.225], [3.964, 9.84, 13.342], [3.45, 8.221, 9.119], [4.907, 9.695, 5.459], [1.448, 2.042, 10.968], [9.073, 8.654, 8.315], [1.471, 3.836, 12.964], [0.471, 5.054, 12.454], [5.915, 9.447, 9.75], [0.624, 5.153, 10.851], [3.954, 7.279, 14.01], [2.474, 8.232, 11.898], [6.167, 8.006, 10.496], [7.391, 1.22, 12.705], [0.794, 6.563, 12.96], [9.964, 4.849, 9.74], [6.342, 1.71, 7.706], [2.511, 9.424, 8.529], [1.383, 8.343, 6.019], [0.211, 9.137, 13.078], [2.467, 2.821, 7.466], [5.47, 8.047, 7.399], [5.261, 2.635, 6.89], [7.2, 0.579, 11.237], [9.355, 0.16, 6.656], [1.267, 4.969, 6.67], [10.402, 2.577, 6.58], [9.43, 6.233, 9.056], [3.481, 10.419, 5.871], [10.253, 1.352, 8.83], [1.768, 10.314, 9.642], [5.514, 6.763, 9.61], [2.72, 5.62, 6.349], [4.408, 0.778, 12.803], [8.759, 4.093, 10.517], [5.888, 1.708, 9.265], [5.286, 8.076, 11.86], [1.692, 2.252, 12.579], [7.583, 8.795, 6.07], [6.082, 9.27, 6.535], [5.892, 0.462, 10.301], [3.894, 8.264, 12.799], [9.195, 7.725, 9.664], [2.229, 6.995, 5.585], [10.088, 0.265, 11.14], [9.071, 9.065, 6.727], [2.196, 9.582, 5.3], [0.619, 1.271, 13.347], [1.453, 8.596, 7.625], [3.56, 4.339, 5.683], [7.794, 7.82, 10.54], [3.37, 10.364, 7.511], [10.456, 7.974, 10.727], [4.518, 7.212, 8.408], [3.714, 2.834, 6.369], [8.608, 0.311, 13.375], [9.482, 4.714, 12.959], [10.107, 0.114, 12.745], [8.148, 4.241, 12.065], [3.218, 1.887, 13.056], [0.645, 0.896, 10.086], [4.563, 0.742, 11.187], [3.457, 1.497, 5.44], [0.296, 9.767, 22.673], [3.8, 1.993, 22.881], [5.522, 5.869, 20.552], [7.315, 3.388, 19.077], [5.52, 0.62, 20.736], [7.299, 0.52, 24.262], [5.52, 3.381, 20.984], [7.295, 9.766, 22.675], [3.695, 3.377, 19.051], [7.92, 2.712, 12.626], [2.037, 3.348, 21.068], [5.547, 6.927, 24.693], [7.294, 4.739, 20.54], [3.798, 0.519, 24.26], [9.056, 2.068, 19.157], [7.258, 10.002, 20.519], [2.014, 7.288, 19.481], [2.047, 8.358, 23.158], [9.048, 3.111, 23.177], [9.046, 4.485, 24.646], [2.049, 1.67, 24.697], [9.062, 7.302, 19.478], [5.548, 8.357, 23.157], [0.297, 10.003, 20.529], [2.061, 2.035, 19.512], [5.483, 2.094, 19.206], [5.631, 7.337, 19.089], [3.788, 4.747, 20.534], [3.832, 9.965, 20.531], [7.297, 5.777, 24.272], [3.797, 5.778, 24.271], [5.562, 8.605, 20.954], [9.047, 6.926, 24.692], [5.546, 9.732, 24.624], [8.97, 2.081, 17.162], [2.045, 4.485, 24.646], [5.548, 3.109, 23.178], [5.404, 7.138, 17.128], [5.627, 2.237, 17.203], [0.436, 0.866, 18.953], [0.297, 5.776, 24.27], [3.543, 6.046, 18.889], [3.795, 4.517, 22.692], [0.298, 0.52, 24.261], [9.062, 0.58, 20.662], [7.373, 8.607, 19.02], [0.295, 8.603, 19.012], [0.296, 4.518, 22.691], [5.547, 4.485, 24.646], [7.298, 4.519, 22.691], [2.021, 8.586, 21.031], [0.298, 1.996, 22.882], [9.05, 9.73, 24.625], [2.046, 6.926, 24.691], [2.049, 0.6, 20.92], [3.798, 7.241, 22.876], [0.296, 7.24, 22.874], [9.048, 8.356, 23.158], [0.275, 6.122, 18.965], [9.067, 5.886, 20.897], [2.049, 3.109, 23.177], [9.048, 1.669, 24.699], [7.297, 7.24, 22.875], [7.299, 1.995, 22.883], [0.39, 3.359, 19.046], [9.074, 3.36, 20.98], [0.27, 4.698, 20.564], [5.55, 1.67, 24.7], [2.048, 9.732, 24.626], [2.009, 5.87, 20.899], [9.07, 8.587, 21.036], [3.793, 9.766, 22.673], [3.739, 8.549, 19.067], [3.696, 0.866, 18.987], [0.08, 10.181, 16.4], [7.299, 3.751, 16.629], [6.904, 0.365, 16.608], [7.246, 0.854, 18.967], [7.464, 6.114, 18.95], [6.938, 7.024, 14.546], [3.78, 8.611, 16.309], [4.162, 4.951, 16.73], [4.438, 4.367, 11.102], [0.337, 4.366, 16.352]]}, "structure_after_r2SCAN": {"cell_angstrom": [10.5, 10.5, 30.0], "elements": "Si O O O O Si O Si O O O O O O O O Si O O O O Si Si O Si Si Si Si O O O O O O O O O Si O O O Si Si O O O Si O Si Si Si Si O O Si O O O O O O O Si Si O O Si Si O Si O O O O O O O Hf O O O O O O Hf Hf Hf Hf Hf Hf Hf O O Hf Hf Hf Hf Hf Hf Hf Hf Hf Hf O O O O O Hf O O O Hf O O Hf O O O O O O O O O O O O O Hf O O Hf O O O O O Hf O O O O O O O Cs Tl Tl O O Cs Tl Tl Cs Cs", "tags": "000001100110010111111111100010001000000110111110011101001001010011111110221112121112121112222121111112212212211121221112221222122211222211122112111111111111", "positions_angstrom": [[9.438, 1.567, 7.436], [3.667, 6.087, 7.596], [10.252, 8.343, 5.816], [7.912, 2.169, 7.589], [0.241, 3.894, 8.717], [0.84, 7.984, 12.102], [5.857, 1.147, 13.413], [0.986, 3.529, 7.344], [6.335, 0.138, 7.351], [6.936, 5.232, 12.186], [3.916, 9.798, 13.352], [3.45, 8.221, 9.119], [4.907, 9.695, 5.459], [1.432, 2.045, 10.962], [9.073, 8.654, 8.315], [1.448, 3.832, 12.956], [0.448, 5.057, 12.469], [5.937, 9.455, 9.725], [0.601, 5.158, 10.862], [3.853, 7.098, 13.797], [2.415, 8.284, 11.844], [6.156, 8.017, 10.489], [7.35, 1.237, 12.717], [0.761, 6.576, 12.952], [9.956, 4.845, 9.748], [6.342, 1.71, 7.706], [2.511, 9.424, 8.529], [1.383, 8.343, 6.019], [0.16, 9.143, 13.075], [2.467, 2.821, 7.466], [5.47, 8.047, 7.399], [5.261, 2.635, 6.89], [7.182, 0.609, 11.24], [9.355, 0.16, 6.656], [1.267, 4.969, 6.67], [10.402, 2.577, 6.58], [9.43, 6.233, 9.056], [3.481, 10.419, 5.871], [10.253, 1.352, 8.83], [1.756, 10.32, 9.623], [5.511, 6.766, 9.602], [2.72, 5.62, 6.349], [4.374, 0.734, 12.811], [8.756, 4.072, 10.508], [5.866, 1.683, 9.25], [5.245, 8.118, 11.819], [1.676, 2.251, 12.575], [7.583, 8.795, 6.07], [6.082, 9.27, 6.535], [5.876, 0.459, 10.309], [3.841, 8.253, 12.755], [9.179, 7.72, 9.668], [2.229, 6.995, 5.585], [10.074, 0.271, 11.142], [9.071, 9.065, 6.727], [2.196, 9.582, 5.3], [0.594, 1.285, 13.34], [1.453, 8.596, 7.625], [3.56, 4.339, 5.683], [7.779, 7.822, 10.518], [3.37, 10.364, 7.511], [10.425, 7.984, 10.722], [4.518, 7.212, 8.408], [3.714, 2.834, 6.369], [8.586, 0.356, 13.373], [9.464, 4.681, 12.95], [10.079, 0.13, 12.753], [8.128, 4.251, 12.046], [3.195, 1.864, 13.033], [0.635, 0.896, 10.095], [4.541, 0.681, 11.194], [3.457, 1.497, 5.44], [-0.417, 8.811, 22.543], [3.087, 1.038, 22.751], [4.819, 4.929, 20.483], [6.593, 2.471, 18.93], [4.806, -0.32, 20.584], [6.586, -0.435, 24.132], [4.816, 2.433, 20.843], [6.582, 8.811, 22.545], [2.992, 2.439, 18.929], [7.828, 2.75, 12.634], [1.326, 2.416, 20.935], [4.834, 5.972, 24.563], [6.58, 3.797, 20.424], [3.085, -0.436, 24.131], [8.344, 1.138, 19.064], [6.564, 9.072, 20.401], [1.299, 6.357, 19.358], [1.334, 7.402, 23.028], [8.335, 2.156, 23.047], [8.332, 3.53, 24.517], [1.335, 0.715, 24.567], [8.349, 6.368, 19.36], [4.834, 7.402, 23.027], [-0.416, 9.066, 20.412], [1.355, 1.112, 19.391], [4.764, 1.152, 19.075], [4.924, 6.412, 19.047], [3.092, 3.795, 20.415], [3.102, 9.045, 20.411], [6.583, 4.822, 24.142], [3.084, 4.822, 24.142], [4.831, 7.662, 20.797], [8.333, 5.971, 24.563], [4.833, 8.776, 24.494], [8.269, 1.182, 17.028], [1.332, 3.53, 24.516], [4.835, 2.154, 23.048], [4.696, 6.433, 17.044], [4.948, 1.25, 17.058], [-0.288, -0.062, 18.837], [-0.416, 4.821, 24.141], [2.914, 5.155, 18.782], [3.082, 3.562, 22.562], [-0.415, -0.435, 24.131], [8.356, -0.344, 20.556], [6.679, 7.684, 18.906], [-0.421, 7.674, 18.874], [-0.417, 3.563, 22.561], [4.834, 3.53, 24.516], [6.584, 3.564, 22.561], [1.3, 7.646, 20.895], [-0.416, 1.04, 22.752], [8.337, 8.774, 24.496], [1.333, 5.971, 24.561], [1.339, -0.328, 20.789], [3.084, 6.286, 22.746], [-0.417, 6.285, 22.744], [8.334, 7.401, 23.028], [-0.433, 5.187, 18.825], [8.355, 4.946, 20.756], [1.336, 2.154, 23.048], [8.335, 0.714, 24.569], [6.584, 6.285, 22.745], [6.586, 1.04, 22.753], [-0.311, 2.429, 18.914], [8.362, 2.418, 20.826], [-0.435, 3.764, 20.436], [4.837, 0.714, 24.57], [1.335, 8.777, 24.496], [1.309, 4.929, 20.744], [8.366, 7.655, 20.902], [3.079, 8.81, 22.543], [2.971, 7.666, 18.91], [2.981, -0.077, 18.836], [-0.472, 9.306, 16.33], [6.479, 2.908, 16.535], [6.444, -0.414, 16.461], [6.566, -0.074, 18.85], [6.715, 5.192, 18.829], [6.582, 6.546, 14.868], [3.384, 8.34, 16.463], [3.392, 4.557, 16.477], [4.259, 4.804, 11.744], [-0.39, 3.303, 16.225]]}, "run_times": ["melt and quench of 2 cells with the learned potential PET-MAD, 64 runs (156 atoms): 1,880 to 4,487 s each on 4 vCPUs (AMD EPYC, Intel Xeon).", "r²SCAN relaxation, 124 runs (156 atoms): 123 to 1,184 s each on 16 vCPUs (AMD EPYC, Intel Xeon).", "HSE06 single point, 4 runs (156 atoms): 455 to 1,571 s each on 16 vCPUs (AMD EPYC, Intel Xeon)."]}